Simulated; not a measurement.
{"formula": "Ba2OsH6", "space_group": "Fm-3m", "property": "Mössbauer parameters", "of": {"nucleus": "189Os"}, "method": {"name": "r²SCAN", "program": "dft", "known_error": "In our tests its isomer shifts missed 5 measured ones by 0.18 mm/s on average, of a range of 5.3."}, "notes": ["The parameters are for atoms at rest. They are calculated with harder PAW data than usual. Velocities are for the γ ray of 36.2 keV.", "The isomer shift is against a source of ¹⁸⁹Ir, from the density at the nucleus by a straight line that is fitted to the measured shifts of 5 sites. So few sites, none of them in an alloy, make the known error itself unsure, and three of them are complex ions, which we calculated in salts of our own choice.", "The values leave out spin–orbit coupling.", "The remaining notes are on the crystal's structure and ground state.", "The gap in r²SCAN is typically 20 to 30% too narrow, by our tests.", "With spin–orbit coupling a gap in r²SCAN is usually too narrow, so it needn't be nearer the real one than the gap without."], "values": {"sites": {"Os": {"isomer_shift_mm_per_s": 0.36, "quadrupole_coupling_mm_per_s": 0}}}, "structure": {"cell": {"a": 8.056}, "sites": [["Ba", "8c", 0.25, 0.25, 0.25], ["Os", "4a", 0, 0, 0], ["H", "24e", 0.215, 0, 0]], "relaxed_in": "r²SCAN", "starting_structure": "a calculated one from the Materials Project"}, "ground_state": {"method": "r²SCAN", "program": "dft", "energy_above_hull_meV_per_atom": 0, "magnetic_order": "none"}, "notes_on_the_results": {"notes": ["By Löwdin's projections, Os's d orbitals hold 7.27 electrons. These counts move charge from anions to cations, so they compare only between sites with like neighbours, and to about 0.03 electron."]}, "run_times": {"this_property": ["r²SCAN single point with electric field gradients (9 atoms, 7×7×7 k-mesh, 800 eV cutoff): 9 s on 4 vCPUs (AMD EPYC).", "r²SCAN single point (9 atoms, 7×7×7 k-mesh): 4 s on 4 vCPUs (AMD EPYC).", "Together these used 52 vCPU-seconds."]}}